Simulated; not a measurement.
{"formula": "Y6As3P2S", "space_group": "C2/m", "property": "Bader charges", "method": {"name": "r²SCAN, with Bader's analysis of the density", "program": "our DFT code", "known_error": "In our tests on over 100 crystals, our DFT code's and VASP's mean charges of an element differed by 0.01 e in the median, and by about 0.3 e at most, in perchlorates, where our DFT code's match a calculation with all the electrons."}, "notes": ["A Bader charge is not an oxidation state: in a salt it's usually smaller, and in an alloy it also counts how the atoms share the space.", "Our own script averages the atoms' charges, and gives any maximum of the density on a bond between two like atoms of a non-metal or metalloid to those atoms.", "Electrons between the atoms, as in an electride, count as an atom's unless the density has a maximum there."], "values": {"mean_charges_e": {"Y": 1.83, "As": -1.86, "P": -1.94, "S": -1.54}, "mean_basin_volumes_Å3": {"Y": 15.3, "As": 32.8, "P": 31.4, "S": 28.9}}, "structure": {"cell": {"a": 17.652, "b": 4.053, "c": 8.101, "beta": 103.26}, "sites": [["Y", "4i", 0.1675, 0, 0.5883], ["Y", "4i", 0.1684, 0, 0.08], ["Y", "4i", 0.4983, 0, 0.2474], ["As", "2a", 0, 0, 0], ["As", "4i", 0.3348, 0, 0.6658], ["P", "4i", 0.3342, 0, 0.1685], ["S", "2c", 0, 0, 0.5]], "relaxed_in": "r²SCAN", "starting_structure": "a calculated one from the Alexandria database"}, "ground_state": {"method": "r²SCAN", "program": "our DFT code", "energy_above_hull_meV_per_atom": 8, "magnetic_order": "none"}, "run_times": {"this_property": ["Our DFT code, r²SCAN single point with Bader charges (12 atoms, 288 k-points): 15 s on 16 vCPUs (AMD EPYC)."]}}